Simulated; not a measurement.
{"material": "amorphous SiO₂/largely crystalline HfO₂ with an oxide layer of 50% Al and 50% Dy", "family": "dipole layers between amorphous silica and largely crystalline hafnia", "design": {"dopant": "Al", "codopant": "Dy", "share": 50}, "added_cations_1e14_per_cm2": {"Al": 3.63, "Dy": 3.63}, "method": "Learned potentials made this structure. NEP89 quenched the two films, and PET-MAD relaxed them, and then, with every mass set to 25 u, melted the middle of the stack at 5000 K, held it at 3200 K for 4.5 ps, cooled it to 1400 K in 9 ps and then to 100 K, and relaxed it. r²SCAN in our DFT code at 500 eV (PAW, Γ point, dipole correction) then relaxed it for up to 12 steps, towards 0.12 eV/Å. Atoms tagged 0 stayed where the potentials put them, and those tagged 2 moved as one body. The undoped stacks' and crystalline oxides' values were calculated beforehand in our DFT code, with the same PAW files. A threshold shift is the vacuum step of a blank, which is the same stack with a layer of HfO₂, less this stack's. The learned potential is poor for open 4f shells, so it melted Y in place of Dy, and only the DFT relaxation tells the two apart. There Dy is trivalent, with its 4f electrons held in the core, so their levels are left out of the gap.", "check_against_measurements": "This method missed its check: for six elements, differences between mean shifts were 0.32 V off, where 0.25 was allowed and predicting no change gives 0.44. That supports a large change's direction, and not its size. The other quantities are unchecked. Measured with Al alone, in other stacks: +40 mV for each 10¹⁴/cm² (Suarez-Segovia et al., IEEE Electron Device Letters), and +0.12 V for 0.56 nm of its oxide (Zheng et al., IEEE Transactions on Electron Devices, 2022). Measured with Dy alone, in other stacks: about −0.25 V from a 1 nm cap, of which an unknown share reached the interface (Van Elshocht et al., Journal of Vacuum Science and Technology B 27, 209, 2009).", "limits": "There is no silicon channel, gate metal or fixed charge, and the layer was put at the interface by hand. The potentials have no explicit long-range electrostatics. PET-MAD's energies favour large dipoles more than r²SCAN's do, so it probably exaggerates differences between layers. The slab's free faces can set its gap. The melt's height is fixed by an assumed volume for each oxide, which the added thickness mostly repeats.", "note": "This is one small glass. Its step scatters from glass to glass by 0.6 to 1.2 V, depending on the layer, so only the mean of many is a prediction. A state's shares are as our DFT code divides it among the atoms, and another division would give other shares.", "caution": "Some of these results are doubtful; see the notes after them.", "zero_of_the_shifts": "The blank only adds HfO₂ to HfO₂, which should shift nothing, yet its vacuum step lies 0.26 ± 0.05 V from that of the stack with no layer, for an unknown cause. So the zero of these shifts is unsure by about that much, and those from the blank were mostly more negative than the measured ones. This layer's mean shift is negative from the blank and positive from the stack with no layer, so the calculation doesn't show which way it moves a threshold.", "threshold_shift_of_all_cells_V": {"mean": -0.203, "standard_error": 0.077, "cells": 127, "mean_from_the_stack_with_no_layer": 0.067}, "r2SCAN": {"vacuum_step_hafnia_less_silica_eV": -1.288, "slab_gap_eV": 3.345, "highest_filled_state_shares": {"Si": 0.0, "O": 0.94, "Hf": 0.05, "Al": 0.0, "Dy": 0.0}, "lowest_empty_state_shares": {"Si": 0.0, "O": 0.43, "Hf": 0.57, "Al": 0.0, "Dy": 0.0}, "threshold_shift_V": 0.127, "largest_force_left_eV_per_angstrom": 0.118, "dopants": {"Al": {"effective_coordination_number": 4.28, "oxygen_bond_angstrom": 1.794, "share_of_its_oxygens_on_Si": 0.06, "share_of_its_oxygens_on_Hf": 0.88}, "Dy": {"effective_coordination_number": 5.54, "oxygen_bond_angstrom": 2.268, "share_of_its_oxygens_on_Si": 0.41, "share_of_its_oxygens_on_Hf": 0.68}}, "Si_O_Si_bridges": 42, "oxygens_on_one_Si": 12, "O_O_bonds": 0}, "structure_from_the_learned_potentials": {"cell_angstrom": [10.5, 10.5, 29.0], "elements": "Si Si O O Si O Si O Si Si O O O O O O Si O O Si O O Si O O O O O Si O O O O Si O O Si Si O O Si O Si Si O O Si Si O O O O O O Si O O O O O O O Si O O Si O Si Si O O Si O O O O O O Hf O Hf O O O Hf O O O O O O O Hf O O Hf O O O Hf O Hf Hf Hf Hf O Hf O Hf Hf O Hf O O O O O Hf O O Hf Hf O O Hf Hf O O O O O O O O O Hf Hf O O O Hf O Hf Hf Al O O Al O O O O Al O Dy O O Dy O Al O O Dy Dy", "tags": "01010000111000011101111001001111111001100001110001010110001110011110111022211112211121111122122211112122122121122121211221212111121112221121111211111111111111111111", "positions_angstrom": [[4.026, 0.804, 6.075], [8.765, 4.297, 10.355], [7.85, 9.579, 5.229], [8.348, 7.461, 9.167], [6.425, 9.243, 5.987], [7.815, 1.216, 8.443], [9.622, 6.257, 5.904], [5.628, 2.714, 8.722], [5.864, 7.698, 11.397], [3.036, 4.303, 11.424], [2.836, 5.919, 11.376], [0.784, 2.546, 5.384], [5.471, 4.987, 5.435], [0.204, 5.222, 5.204], [9.85, 6.064, 7.523], [5.81, 7.228, 9.838], [6.89, 2.034, 9.568], [1.609, 10.172, 9.52], [6.724, 6.075, 7.496], [7.043, 6.484, 9.022], [10.087, 4.41, 9.449], [3.988, 4.047, 10.152], [0.585, 6.747, 13.633], [9.876, 7.841, 5.557], [8.093, 5.905, 5.395], [9.927, 2.459, 15.575], [2.8, 4.302, 5.323], [1.184, 4.244, 7.397], [5.064, 5.266, 13.259], [6.402, 1.505, 11.107], [1.266, 6.356, 9.348], [2.769, 2.175, 8.836], [9.199, 4.351, 11.898], [4.05, 3.245, 8.78], [7.508, 5.269, 9.982], [3.598, 0.368, 7.608], [8.024, 10.09, 8.352], [1.617, 6.807, 10.891], [5.246, 6.659, 12.444], [4.524, 2.376, 5.919], [1.084, 0.961, 5.687], [5.212, 10.276, 5.603], [9.383, 9.387, 5.799], [8.561, 8.41, 10.466], [10.097, 8.71, 10.73], [4.708, 9.026, 14.527], [1.238, 4.073, 5.785], [2.177, 0.593, 8.397], [4.113, 4.438, 7.576], [6.619, 10.43, 13.328], [6.049, 7.687, 5.588], [3.992, 4.177, 12.732], [2.629, 0.649, 5.207], [7.934, 9.793, 9.947], [6.998, 1.446, 12.651], [6.734, 9.429, 7.589], [9.28, 9.691, 7.404], [1.032, 0.646, 7.275], [8.149, 2.874, 10.082], [1.72, 3.447, 11.49], [0.44, 6.562, 12.016], [10.432, 10.447, 5.106], [4.257, 4.004, 6.019], [8.594, 1.525, 12.873], [6.56, 4.655, 13.161], [0.995, 9.587, 10.91], [1.484, 2.013, 14.139], [0.467, 5.274, 8.417], [5.045, 9.922, 13.174], [7.577, 7.78, 11.68], [2.041, 8.351, 11.128], [6.55, 6.152, 5.902], [5.543, 9.727, 23.082], [8.008, 8.308, 21.74], [2.993, 9.851, 23.195], [7.282, 2.556, 16.614], [10.038, 10.276, 15.239], [0.268, 1.128, 21.154], [0.39, 1.134, 19.027], [0.016, 9.878, 23.238], [9.844, 1.304, 22.886], [4.233, 10.116, 19.439], [0.202, 8.234, 21.148], [2.362, 0.018, 15.273], [9.611, 4.642, 22.753], [9.605, 10.158, 18.674], [1.343, 1.393, 17.2], [4.117, 6.242, 19.062], [4.208, 2.952, 18.574], [8.889, 7.912, 18.339], [3.104, 6.508, 23.123], [8.032, 4.456, 21.569], [5.382, 1.149, 18.964], [0.608, 2.967, 23.032], [8.477, 6.334, 23.213], [6.764, 9.912, 21.512], [7.031, 10.43, 19.537], [9.684, 6.467, 16.491], [5.463, 4.857, 21.146], [10.029, 4.494, 15.873], [5.572, 1.252, 21.277], [2.573, 8.645, 15.677], [4.247, 8.19, 22.634], [1.937, 2.963, 21.506], [4.586, 8.171, 19.086], [2.76, 8.217, 21.22], [1.649, 9.914, 21.589], [6.638, 2.917, 19.273], [4.299, 1.004, 22.886], [7.714, 6.336, 17.508], [9.726, 7.623, 14.004], [9.67, 7.983, 22.79], [0.417, 6.394, 23.094], [5.519, 8.152, 20.947], [2.838, 4.755, 21.279], [8.83, 4.588, 17.788], [5.825, 1.694, 23.894], [5.409, 4.716, 19.104], [1.099, 6.568, 19.421], [8.695, 2.914, 23.594], [6.973, 6.282, 21.696], [6.312, 3.911, 15.294], [8.083, 0.824, 22.165], [0.32, 4.679, 21.17], [4.367, 4.891, 22.788], [5.872, 9.068, 16.272], [7.39, 7.577, 15.796], [4.08, 0.692, 13.154], [0.927, 8.493, 16.887], [3.524, 2.968, 22.957], [1.494, 9.876, 19.517], [7.049, 6.028, 19.499], [6.177, 4.989, 17.2], [5.596, 6.72, 23.07], [2.777, 1.099, 21.365], [1.731, 6.418, 21.525], [9.382, 8.41, 15.86], [5.509, 0.324, 17.122], [6.056, 4.247, 23.574], [3.722, 2.537, 15.676], [2.664, 2.914, 17.297], [4.024, 8.352, 17.016], [0.358, 8.344, 18.862], [6.885, 2.761, 22.655], [7.966, 3.044, 18.165], [0.782, 0.277, 11.903], [6.475, 2.276, 14.005], [0.729, 1.067, 15.481], [8.122, 4.753, 15.133], [9.453, 2.457, 18.871], [0.205, 5.241, 14.153], [4.896, 5.337, 14.858], [7.962, 9.484, 18.384], [6.377, 8.254, 18.126], [8.351, 5.821, 13.193], [5.12, 9.079, 11.766], [1.898, 7.401, 14.268], [8.197, 1.16, 15.214], [1.604, 2.872, 19.417], [3.134, 1.445, 14.403], [1.253, 4.323, 17.035], [7.877, 9.858, 16.595], [0.202, 2.294, 12.41], [0.194, 4.569, 19.019]]}, "structure_after_r2SCAN": {"cell_angstrom": [10.5, 10.5, 29.0], "elements": "Si Si O O Si O Si O Si Si O O O O O O Si O O Si O O Si O O O O O Si O O O O Si O O Si Si O O Si O Si Si O O Si Si O O O O O O Si O O O O O O O Si O O Si O Si Si O O Si O O O O O O Hf O Hf O O O Hf O O O O O O O Hf O O Hf O O O Hf O Hf Hf Hf Hf O Hf O Hf Hf O Hf O O O O O Hf O O Hf Hf O O Hf Hf O O O O O O O O O Hf Hf O O O Hf O Hf Hf Al O O Al O O O O Al O Dy O O Dy O Al O O Dy Dy", "tags": "01010000111000011101111001001111111001100001110001010110001110011110111022211112211121111122122211112122122121122121211221212111121112221121111211111111111111111111", "positions_angstrom": [[4.026, 0.804, 6.075], [8.787, 4.311, 10.418], [7.85, 9.579, 5.229], [8.392, 7.444, 9.152], [6.425, 9.243, 5.987], [7.815, 1.216, 8.443], [9.622, 6.257, 5.904], [5.628, 2.714, 8.722], [5.962, 7.491, 11.344], [3.051, 4.332, 11.369], [3.072, 5.962, 11.158], [0.784, 2.546, 5.384], [5.471, 4.987, 5.435], [0.204, 5.222, 5.204], [9.85, 6.064, 7.523], [5.828, 7.099, 9.793], [6.914, 2.054, 9.542], [1.567, 10.222, 9.539], [6.724, 6.075, 7.496], [7.106, 6.444, 8.997], [10.112, 4.472, 9.515], [4.072, 3.911, 10.212], [0.733, 6.334, 13.397], [9.876, 7.841, 5.557], [8.093, 5.905, 5.395], [10.148, 2.083, 15.106], [2.8, 4.302, 5.323], [1.184, 4.244, 7.397], [5.113, 5.032, 13.303], [6.445, 1.391, 11.013], [1.376, 6.373, 9.207], [2.762, 2.186, 8.802], [9.114, 4.453, 11.977], [4.06, 3.23, 8.773], [7.531, 5.241, 9.966], [3.598, 0.368, 7.608], [8.024, 10.09, 8.352], [1.783, 6.8, 10.735], [5.662, 6.396, 12.51], [4.524, 2.376, 5.919], [1.084, 0.961, 5.687], [5.212, 10.276, 5.603], [9.383, 9.387, 5.799], [8.619, 8.383, 10.455], [10.128, 8.708, 10.821], [4.895, 8.738, 14.321], [1.238, 4.073, 5.785], [2.177, 0.593, 8.397], [4.113, 4.438, 7.576], [6.817, 10.099, 13.04], [6.049, 7.687, 5.588], [3.84, 4.223, 12.787], [2.629, 0.649, 5.207], [7.986, 9.763, 9.937], [7.152, 1.185, 12.478], [6.734, 9.429, 7.589], [9.28, 9.691, 7.404], [1.032, 0.646, 7.275], [8.171, 2.885, 10.102], [1.694, 3.538, 11.403], [0.642, 6.335, 11.79], [10.432, 10.447, 5.106], [4.257, 4.004, 6.019], [8.744, 1.31, 12.658], [6.474, 4.17, 13.146], [1.032, 9.592, 10.946], [1.872, 1.858, 14.08], [0.467, 5.274, 8.417], [5.218, 9.679, 13.0], [7.631, 7.715, 11.63], [2.094, 8.352, 11.059], [6.55, 6.152, 5.902], [5.887, 9.244, 22.802], [8.353, 7.825, 21.46], [3.338, 9.368, 22.916], [7.577, 2.122, 16.405], [10.347, 9.89, 15.002], [0.613, 0.67, 20.871], [0.691, 0.667, 18.746], [0.361, 9.395, 22.959], [10.189, 0.821, 22.606], [4.524, 9.658, 19.149], [0.54, 7.749, 20.874], [2.652, -0.299, 15.017], [9.956, 4.158, 22.473], [9.901, 9.706, 18.369], [1.602, 1.021, 16.914], [4.388, 5.777, 18.843], [4.48, 2.496, 18.346], [9.16, 7.46, 18.066], [3.449, 6.025, 22.843], [8.377, 3.973, 21.289], [5.675, 0.687, 18.701], [0.953, 2.484, 22.752], [8.822, 5.851, 22.934], [7.109, 9.429, 21.233], [7.328, 9.943, 19.252], [9.95, 6.052, 16.25], [5.821, 4.355, 20.897], [10.222, 4.11, 15.595], [5.917, 0.769, 20.997], [2.833, 8.302, 15.398], [4.592, 7.707, 22.354], [2.282, 2.48, 21.227], [4.86, 7.703, 18.815], [3.105, 7.734, 20.94], [1.994, 9.431, 21.309], [6.928, 2.451, 19.056], [4.644, 0.521, 22.607], [7.969, 5.876, 17.205], [9.863, 7.172, 13.807], [10.014, 7.5, 22.511], [0.762, 5.911, 22.815], [5.838, 7.702, 20.662], [3.183, 4.272, 20.999], [9.094, 4.15, 17.571], [6.17, 1.211, 23.614], [5.674, 4.241, 18.884], [1.403, 6.104, 19.146], [9.04, 2.431, 23.315], [7.318, 5.799, 21.416], [6.38, 3.45, 15.184], [8.428, 0.341, 21.885], [0.681, 4.197, 20.906], [4.712, 4.408, 22.508], [6.124, 8.611, 16.014], [7.625, 7.125, 15.419], [4.331, 0.491, 12.971], [1.195, 8.098, 16.63], [3.868, 2.485, 22.677], [1.786, 9.4, 19.237], [7.347, 5.575, 19.244], [6.422, 4.525, 17.026], [5.941, 6.237, 22.79], [3.122, 0.616, 21.085], [2.076, 5.935, 21.245], [9.703, 8.039, 15.631], [5.824, -0.118, 16.844], [6.4, 3.764, 23.294], [4.183, 2.284, 15.515], [2.907, 2.543, 17.076], [4.259, 7.942, 16.764], [0.638, 7.87, 18.595], [7.23, 2.278, 22.375], [8.252, 2.603, 17.95], [0.894, 0.271, 11.976], [6.653, 1.844, 13.918], [1.021, 0.708, 15.182], [8.237, 4.42, 15.03], [9.752, 1.994, 18.612], [0.564, 4.803, 13.949], [5.08, 5.15, 14.899], [8.258, 9.026, 18.099], [6.644, 7.755, 17.821], [8.006, 5.8, 13.295], [5.084, 8.788, 11.652], [2.013, 7.093, 14.048], [8.425, 0.746, 14.96], [1.913, 2.426, 19.123], [3.467, 1.203, 14.272], [1.462, 3.889, 16.78], [8.153, 9.382, 16.315], [0.345, 2.328, 12.533], [0.457, 4.122, 18.756]]}, "notes_on_the_results": {"known_limit": "Where our DFT code holds a lanthanide's 4f shell in the core, it uses pslibrary's PAW files with an added f projector. That projector was set by agreement with VASP, so a repeat in VASP isn't wholly independent. "}, "run_times": ["melt and quench of 2 cells with the learned potential PET-MAD, 64 runs (164 atoms): 2,225 to 6,183 s each on 4 vCPUs (AMD EPYC, Intel Xeon).", "r²SCAN relaxation in our DFT code, 128 runs (164 atoms): 113 to 864 s each on 16 vCPUs (AMD EPYC, Intel Xeon).", "HSE06 single point in our DFT code, 4 runs (164 atoms): 510 to 821 s each on 16 vCPUs (AMD EPYC, Intel Xeon)."]}